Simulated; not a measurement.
{"title": "On NiCl₂(10-14) with one added NiCl₂ unit, one Ni atom takes 1 CH₃ in exchange for the surface's halide", "sort": "ligand exchange", "process": "A model of a step in thermal atomic layer etching. Materials and reagents are varied systematically, so this pair needn't be a known or workable etch.", "surface": "NiCl₂(10-14) with one added NiCl₂ unit. The reacting atom is the added Ni. As prepared it has 4 Cl as neighbours, of which 1 Cl is terminal. But the starting surface here is a rebuilt form that a search found, 0.07 eV below the prepared one in r²SCAN+rVV10, in which the Ni atom has moved 2.9 Å and has 4 Cl as neighbours.", "notation": "Each energy is that of its equation's right side less the left, so it's negative where energy is released. What isn't in square brackets is a gas.", "series": [{"series": "On chlorides, heavier halides and chlorinated surfaces, a metal atom takes 1 CH₃ in exchange for the surface's halide", "what_changes": "the surface", "here": "NiCl₂(10-14) with one added NiCl₂ unit"}, {"series": "On NiCl₂(10-14) with one added NiCl₂ unit, one Ni atom takes 1 of an anionic ligand in exchange for the surface's halide", "what_changes": "the ligand", "here": "CH₃"}, {"series": "On NiCl₂(10-14) with one added NiCl₂ unit, one Ni atom takes one CH₃ after another", "what_changes": "their number", "here": 1}], "method": {"slab": "The slab was cut from the crystal, at r²SCAN+rVV10's lattice, as a stoichiometric and nonpolar one whose ending the learned potential PET-MAD chose. Both its sides were relaxed in r²SCAN+rVV10 before its lowest atoms were held. One formula unit was then put on top, in the lowest place that the potential found, as a model of a rough surface. Its ions start in high spin, all parallel. The searches for lower electronic states keep that order, and no Hubbard U is used. For this record DFT relaxed all but the 18 held atoms of the slab's 75 (Ni₂₅Cl₅₀), in a periodic cell of 12.48 by 12.48 Å at 112° (1.44 nm²) that is 30 Å high.", "dft": "Plane-wave PAW DFT in our DFT code, with a cutoff of 570 eV (around which the plane waves fade out), the Γ point alone, Gaussian smearing of 0.02 eV and a dipole correction. Each gas is one molecule in a box, at the same cutoff. Structures were converged on r²SCAN+rVV10's own forces, to 0.03 eV/Å unless a doubt says otherwise, by our optimiser, in which a learned potential only chooses the next point. Each energy is then a single point with a search for lower electronic states, magnetic ones included. The values in HSE06-D3(BJ), rev-vdW-DF2, RPBE and ωB97M-V are such single points on r²SCAN+rVV10's structures, and not those methods' own minima or saddles. RPBE has no dispersion term, so can put a state that dispersion binds, as it does a large adsorbed molecule, far too high.", "search": "Each changed surface was searched with the potential PET-MAD-S 1.6, learned from r²SCAN without spin, with D3(BJ) added, in 288 to 480 relaxations from random starts, short hot dynamics, ligands placed anew and hops of anions. That potential was shown Mg in place of Ni, and Zn for the reacting atom, and in a second search Ni itself there, for low spin. The lowest forms were then annealed and ranked again by a second learned potential, for further starts. Only forms in which every ligand is whole and bonded to the reacting atom, and no other metal atom has moved by over 1.6 Å, were counted. Those counts include a deeper search, from new starts and with more moves of anions, for the surface without its Ni atom and 2 Cl. The vacancy was also searched without the limit on moves, which gained 0.1 eV at most. More starts were then made from these states' forms and their relatives' (with other ligands, or more or fewer, on this slab or a like one), and most were first relaxed and ranked with a second learned potential. Such a start led DFT to the given form of [the starting surface]. This record's counts and times leave out that ranking, and the starts that weren't kept. Molecules' shapes and spins were searched with the learned potential OrbMol-v2. DFT relaxed the lowest one or few of each, and its own lowest is given. A lower form may exist.", "crystal": "The bulk crystal is NiCl₂ in the space group R-3m, relaxed in r²SCAN+rVV10, with a 7×7×7 mesh of k-points. It starts as a ferromagnet, and its largest moment in μB ends at 1.7 in HSE06-D3(BJ), 1.5 in RPBE, 1.4 in rev-vdW-DF2, 1.6 in r²SCAN+rVV10 and 1.7 in ωB97M-V."}, "known_errors": ["This sort missed our check against the temperatures at which chlorosilanes and TiCl₄ begin to etch fluoride powders, which tests only an order. Over 17 cases, the energy of an atom's whole removal from one flat face in r²SCAN+rVV10 put 28 of 38 like pairs (74%) in the measured order, where the mark was 75% and chance gives 50%. Those cases rest on seven slabs, and no other ligand or sort of surface was tested.", "A search with twice the effort and another seed led DFT to a form of one of the changed surfaces over 0.1 eV lower in 11 of 46 repeated cases (by up to 1.33 eV). Those repeats were made without any deeper search. On halides, slabs with 1.5 to 2.1 times the atoms changed 12 cases' energies by 0.076 eV on average (2.1% of their mean size), and by at most 0.22. VASP, on the same structures and where it found the same total moments, changed 26 cases' energies by 0.035 eV on average (1.3% of their mean size), and by at most 0.18. A finer k-mesh changed 24 cases' energies by 0.007 eV on average (0.2% of their mean size), and by at most 0.08.", "With two or more ligands on the atom, one search alone can miss a far lower form. ", "Molecules and crystals passed our check of the changes between like cases, against measured or tabulated enthalpies, which include the vibrations that these energies lack. r²SCAN+rVV10's mean errors, with their shares of the enthalpies' mean size, were 0.17 eV (5%) for 19 sublimations of halides, 0.10 eV (9%) for 13 gaseous dimers and adducts, 0.31 eV (33%) for 9 gas reactions that each exchange two to four F for Cl (half of it from InF₃ alone) and 0.33 eV (35%) for 4 reactions that form gaseous acetylacetonates. In the first two groups its values mostly lie above the enthalpies. On r²SCAN+rVV10's structures the four shares were 4, 8, 50 and 52% in HSE06-D3(BJ); 11, 10, 39 and 46% in rev-vdW-DF2; 43, 42, 41 and 53% in RPBE; 4, 5, 35 and 24% in ωB97M-V.", "Energies are electronic ones, extrapolated to no smearing, with no zero-point, thermal or entropy terms and no spin–orbit coupling. They hold for this slab and coverage, and the slab's size wasn't varied for this case.", "These are differences between minima. No barrier was calculated, nor any decomposition of the ligands, and each gas is the one written molecule, though some would condense or form larger ones."], "values": [{"quantity": "energy to take up the last ligand from its acid", "definition": "[the starting surface] + CH₄ → [the surface with 1 CH₃ on its Ni atom and 1 Cl fewer] + HCl", "eV": {"r²SCAN+rVV10": 1.82, "HSE06-D3(BJ)": 2.27, "rev-vdW-DF2": 0.89, "RPBE": 0.98}, "agreement": "The 3 methods with dispersion agree on the sign, and span 1.38 eV, or 76% of r²SCAN+rVV10's value. RPBE, without dispersion, has the same sign as r²SCAN+rVV10."}, {"quantity": "energy for the atom to leave with its ligands", "definition": "[the surface with 1 CH₃ on its Ni atom and 1 Cl fewer] → [the surface without its Ni atom and 2 Cl] + NiCl(CH₃)", "eV": {"r²SCAN+rVV10": 1.58, "HSE06-D3(BJ)": 0.97, "rev-vdW-DF2": 1.99, "RPBE": 0.96}, "agreement": "The 3 methods with dispersion agree on the sign, and span 1.02 eV, or 65% of r²SCAN+rVV10's value. RPBE, without dispersion, has the same sign as r²SCAN+rVV10."}, {"quantity": "energy for the atom to leave as its plain halide", "definition": "[the starting surface] → [the surface without its Ni atom and 2 Cl] + NiCl₂", "eV": {"r²SCAN+rVV10": 1.54, "HSE06-D3(BJ)": 1.44, "rev-vdW-DF2": 1.03, "ωB97M-V": 1.49}}, {"quantity": "energy of the whole removal from this site", "definition": "[the starting surface] + CH₄ → [the surface without its Ni atom and 2 Cl] + NiCl(CH₃) + HCl", "eV": {"r²SCAN+rVV10": 3.41, "HSE06-D3(BJ)": 3.24, "rev-vdW-DF2": 2.87, "RPBE": 1.93, "ωB97M-V": 3.28}, "agreement": "The 4 methods with dispersion agree on the sign, and span 0.54 eV, or 16% of r²SCAN+rVV10's value. RPBE, without dispersion, has the same sign as r²SCAN+rVV10."}, {"quantity": "energy of the whole removal from the bulk crystal", "definition": "[one Ni atom's share of the bulk crystal] + CH₄ → NiCl(CH₃) + HCl", "eV": {"r²SCAN+rVV10": 4.48, "HSE06-D3(BJ)": 4.36, "rev-vdW-DF2": 3.87, "RPBE": 2.69, "ωB97M-V": 4.4}, "agreement": "The 4 methods with dispersion agree on the sign, and span 0.61 eV, or 14% of r²SCAN+rVV10's value. RPBE, without dispersion, has the same sign as r²SCAN+rVV10."}], "notes": ["For the surface with 1 CH₃ on its Ni atom and 1 Cl fewer, a form whose total moment is 2 μB larger lies only 0.02 eV higher in r²SCAN+rVV10. The other methods didn't calculate it.", "With 1 CH₃, the Ni atom has moved 2.6 Å from its place in the rebuilt surface.", "In rev-vdW-DF2 a slab has next to no gap where r²SCAN+rVV10 gives it one, so those values are less sure.", "HSE06-D3(BJ)'s values are less sure, since the program warned of the surface with 1 CH₃ on its Ni atom and 1 Cl fewer (dispersion reference change).", "RPBE's values are less sure, since the program warned of the starting surface (lower energy magnetic state)."], "states": {"about": "All of these are r²SCAN+rVV10's, unless a key names another method. An atom's number is its place in the cell, and a bonded neighbour is any atom within about 1.3 times the sum of the covalent radii. Atoms' moments are Hirshfeld's. A slab's gap and edges are those of the whole thin slab at its k-points, surface states and underside included, so they aren't the material's own. Where a molecule has no bound empty level, its LUMO is a state of its box. The dipole is the whole cell's, and is positive where its positive end is on top. Numbers differ from state to state. Positions are those of the reacting atom, its ligands and their bonded neighbours, or of the atoms around a vacancy, with the vacuum along +z.", "each": [{"state": "the starting surface", "formula": "Ni₂₅Cl₅₀", "other_starts_relaxed_by_dft_lie_higher_by_eV": [0.07], "bonded_neighbours_Å": {"Ni73": "Cl74 2.17, Cl75 2.17, Cl66 2.31, Cl57 2.39"}, "bonds_that_tie_it_to_the_surface_Å": {"Ni73": [2.17, 2.17, 2.31, 2.39]}, "bader_charges_e": {"Ni73": 1.08}, "moments_muB": {"cell": 50.0, "Ni73": 1.66, "sizes on the other Ni": "1.59 to 1.62"}, "gap_eV": {"r²SCAN+rVV10": 1.29, "HSE06-D3(BJ)": 3.14}, "band_edges_from_the_vacuum_eV": {"r²SCAN+rVV10": {"highest_filled": -6.88, "lowest_empty": -5.59}, "HSE06-D3(BJ)": {"highest_filled": -7.68, "lowest_empty": -4.53}}, "dipole_e_Å": -0.1, "positions_Å": "Cl57 4.58 16.04 13.82; Cl66 2.78 13.38 14.08; Ni73 3.72 14.78 15.66; Cl74 5.49 13.60 16.13; Cl75 1.97 15.98 16.12"}, {"state": "the surface with 1 CH₃ on its Ni atom and 1 Cl fewer", "formula": "Ni₂₅CH₃Cl₄₉", "other_starts_relaxed_by_dft_lie_higher_by_eV": [0.0, 0.02, 0.05, 0.18, 0.18, 0.24, 0.34], "bonded_neighbours_Å": {"Ni73": "C75 1.89, Cl74 2.17, Cl66 2.35, Cl61 2.35"}, "bonds_that_tie_it_to_the_surface_Å": {"Ni73": [2.17, 2.35, 2.35]}, "ligands'_bonds_to_metal_atoms_Å": ["CH₃: C75–Ni73 1.89"], "rise_from_its_starting_place_Å": -0.27, "bader_charges_e": {"Ni73": 0.73, "C75": -0.16, "sum over the ligands": -0.09}, "moments_muB": {"cell": 48.0, "Ni73": 0.39, "sizes on the other Ni": "1.42 to 1.63"}, "gap_eV": {"r²SCAN+rVV10": 1.13, "HSE06-D3(BJ)": 2.89}, "band_edges_from_the_vacuum_eV": {"r²SCAN+rVV10": {"highest_filled": -6.38, "lowest_empty": -5.25}, "HSE06-D3(BJ)": {"highest_filled": -7.19, "lowest_empty": -4.31}}, "dipole_e_Å": 0.07, "positions_Å": "Cl61 5.42 11.31 13.43; Cl66 2.99 13.21 14.35; Ni73 4.97 12.52 15.39; Cl74 6.99 11.99 16.01; C75 4.70 13.65 16.88; H76 5.41 13.42 17.67; H77 4.83 14.67 16.52; H78 3.67 13.47 17.18"}, {"state": "CH₄", "formula": "CH₄", "bonded_neighbours_Å": {"H1": "C2 1.09"}, "bader_charges_e": {"H1": -0.01, "C2": 0.02}}, {"state": "HCl", "formula": "HCl", "bonded_neighbours_Å": {"H1": "Cl2 1.28"}, "bader_charges_e": {"H1": 0.29, "Cl2": -0.29}}, {"state": "the surface without its Ni atom and 2 Cl", "formula": "Ni₂₄Cl₄₈", "other_starts_relaxed_by_dft_lie_higher_by_eV": [0.0], "bonded_neighbours_Å": {"Cl57": "Ni16 2.41, Ni22 2.41, Ni23 2.41", "Cl65": "Ni22 2.30, Ni23 2.30", "Ni22": "Cl64 2.30, Cl65 2.30, Cl46 2.32, Cl55 2.41, Cl57 2.41", "Ni23": "Cl60 2.30, Cl65 2.30, Cl48 2.32, Cl72 2.41, Cl57 2.41", "Cl72": "Ni19 2.41, Ni23 2.41, Ni24 2.41", "Ni24": "Cl60 2.30, Cl61 2.30, Cl58 2.32, Cl72 2.41, Cl59 2.41", "Ni19": "Cl53 2.38, Cl50 2.39, Cl51 2.39, Cl58 2.39, Cl48 2.39, Cl72 2.41"}, "moments_muB": {"cell": 48.0, "sizes on the other Ni": "1.59 to 1.62"}, "gap_eV": {"r²SCAN+rVV10": 1.77, "HSE06-D3(BJ)": 3.66}, "dipole_e_Å": -0.01, "positions_Å": "Ni19 12.09 2.51 11.15; Ni22 6.80 3.92 13.48; Ni23 9.66 1.99 13.48; Ni24 12.52 0.06 13.48; Cl57 9.17 4.35 13.55; Cl65 7.41 1.73 13.86; Cl72 12.03 2.42 13.55"}, {"state": "NiCl(CH₃)", "formula": "NiCH₃Cl", "other_starts_relaxed_by_dft_lie_higher_by_eV": [0.48], "bonded_neighbours_Å": {"Ni1": "C3 1.90, Cl2 2.07"}, "bader_charges_e": {"Ni1": 0.86, "Cl2": -0.55, "C3": -0.33}, "moments_muB": {"molecule": 2.0, "Ni1": 1.68, "Cl2": 0.2}, "homo_lumo_gap_eV": {"r²SCAN+rVV10": 1.8, "HSE06-D3(BJ)": 3.52}, "positions_Å": "Ni1 8.05 8.17 8.49; Cl2 8.02 10.02 9.43; C3 8.04 7.16 6.88; H4 7.17 6.50 6.89; H5 8.01 7.79 5.99; H6 8.95 6.55 6.86"}, {"state": "NiCl₂", "formula": "NiCl₂", "bonded_neighbours_Å": {"Ni1": "Cl3 2.04, Cl2 2.04"}, "bader_charges_e": {"Ni1": 0.99, "Cl3": -0.49}, "moments_muB": {"molecule": 2.0, "Ni1": 1.55, "Cl2": 0.22, "Cl3": 0.22}}]}, "run_times": ["r²SCAN+rVV10 relaxation in our DFT code, with the learned potential PET-MAD choosing the steps, 13 runs (72 to 78 atoms): 136 to 1,542 s each on 16 vCPUs (AMD EPYC, Intel Xeon, Intel Xeon 6975P-C).", "r²SCAN+rVV10 single point in our DFT code, with a search for lower electronic states, 13 runs (72 to 78 atoms): 109 to 619 s each on 16 vCPUs (AMD EPYC, AMD EPYC 9755, Intel Xeon).", "search for low forms with the learned potential PET-MAD and D3(BJ), 6 runs (72 to 78 atoms): 669 to 1,167 s each on 16 vCPUs (AMD EPYC, Intel Xeon).", "search for low forms with the learned potential PET-MAD and D3(BJ) (75 atoms): 799 s on 32 vCPUs (AMD EPYC).", "rev-vdW-DF2 single point in our DFT code, with a search for lower electronic states, 3 runs (72 to 78 atoms): 69 to 314 s each on 16 vCPUs (AMD EPYC, AMD EPYC 9755).", "RPBE single point in our DFT code, with a search for lower electronic states, 3 runs (72 to 78 atoms): 63 to 137 s each on 16 vCPUs (AMD EPYC, AMD EPYC 9755, Intel Xeon).", "HSE06-D3(BJ) single point in our DFT code, with a search for lower electronic states (75 atoms): 23 s on one H100.", "ωB97M-V single point in our DFT code, with a search for lower electronic states (75 atoms): 65 s on one H100.", "anneals by molecular dynamics, and relaxations with a learned potential, and not DFT, 3 runs (72 to 78 atoms): 59 to 115 s each on one shared H100.", "HSE06-D3(BJ) single point in our DFT code, with a search for lower electronic states (78 atoms): 1,487 s on 16 vCPUs (Intel Xeon).", "search for a molecule's low forms with the learned potential OrbMol-v2, 4 runs (2 to 6 atoms): 9 to 18 s each on 8 vCPUs (AMD EPYC, Intel Xeon).", "r²SCAN+rVV10 relaxation of a molecule in our DFT code, with the learned potential OrbMol-v2 choosing the steps, 5 runs (2 to 6 atoms): 12 to 432 s each on 16 vCPUs (AMD EPYC).", "r²SCAN+rVV10 single point of a molecule in our DFT code, with a search for lower electronic states, 5 runs (2 to 6 atoms): 34 to 368 s each on 8 vCPUs (AMD EPYC).", "rev-vdW-DF2 single point of a molecule in our DFT code, with a search for lower electronic states, 4 runs (2 to 6 atoms): 21 to 111 s each on 8 vCPUs (AMD EPYC).", "RPBE single point of a molecule in our DFT code, with a search for lower electronic states, 4 runs (2 to 6 atoms): 9 to 54 s each on 8 vCPUs (AMD EPYC).", "HSE06-D3(BJ) single point of a molecule in our DFT code, with a search for lower electronic states, 2 runs (2 to 5 atoms): 17 to 21 s each on 8 vCPUs (AMD EPYC).", "ωB97M-V single point of a molecule in our DFT code, with a search for lower electronic states, 2 runs (2 to 5 atoms): 60 to 72 s each on 8 vCPUs (AMD EPYC).", "HSE06-D3(BJ) single point in our DFT code, with a search for lower electronic states (72 atoms): 20 s on one H200.", "ωB97M-V single point in our DFT code, with a search for lower electronic states (72 atoms): 67 s on one H200.", "HSE06-D3(BJ) single point of a molecule in our DFT code, with a search for lower electronic states, 2 runs (3 to 6 atoms): 13 to 22 s each on one H200.", "ωB97M-V single point of a molecule in our DFT code, with a search for lower electronic states, 2 runs (3 to 6 atoms): 22 to 36 s each on one H200.", "r²SCAN+rVV10 single point of the bulk crystal in our DFT code, with a search for lower electronic states (3 atoms): 4 s on 16 vCPUs (AMD EPYC).", "rev-vdW-DF2 single point of the bulk crystal in our DFT code, with a search for lower electronic states (3 atoms): 5 s on 16 vCPUs (AMD EPYC).", "RPBE single point of the bulk crystal in our DFT code, with a search for lower electronic states (3 atoms): 4 s on 16 vCPUs (AMD EPYC).", "HSE06-D3(BJ) single point of the bulk crystal in our DFT code, with a search for lower electronic states (3 atoms): 46 s on 16 vCPUs (AMD EPYC).", "ωB97M-V single point of the bulk crystal in our DFT code, with a search for lower electronic states (3 atoms): 14 s on one H200."]}